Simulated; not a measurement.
{"material": "amorphous In₄₅Ga₂₈Ge₂₇ oxide", "nominal_atomic_percent": {"Ga": 10.63, "Ge": 10.25, "In": 17.08, "O": 62.05}, "how_its_cells_were_made": "The learned potential PET-MAD-S 1.6 cooled 6 melts of about 101 atoms (starting temperature 3500 to 3900 K) at 77 to 85 K/ps, with its pressure corrected to DFT's, to 45% of their starting temperature, and then to 300 K in a few ps. VASP, in r²SCAN+rVV10 without spin, then relaxed each glass's atoms and volume at 0 K. Springs kept the hot anions from pairing. So fast a quench leaves more disorder than a real glass has, and the composition may really crystallise or unmix.", "cell": "Number 6 of 6. One cell's values scatter about the glass's.", "atoms_in_the_cell": {"Ga": 11, "Ge": 11, "In": 17, "O": 64}, "structure": {"method": "A learned potential's quench, last relaxed in r²SCAN+rVV10 by our DFT code.", "cubic_cell_side_angstrom": 10.848, "positions_angstrom": {"Ga": [[10.61, 0.34, 10.28], [10.07, 9.78, 5.35], [5.14, 3.01, 4.5], [0.62, 6.78, 6.45], [1.32, 9.71, 7.93], [3.77, 0.05, 1.42], [0.34, 5.47, 0.17], [3.24, 5.15, 0.29], [8.52, 7.43, 6.9], [4.18, 0.49, 9.26], [2.58, 7.89, 1.39]], "Ge": [[8.28, 3.04, 10.74], [6.32, 5.26, 6.05], [0.97, 10.55, 2.38], [6.3, 0.39, 3.29], [5.56, 6.1, 9.12], [2.15, 8.67, 4.45], [1.32, 4.35, 3.08], [7.18, 10.41, 7.02], [0.34, 1.7, 7.36], [9.15, 1.9, 2.33], [7.21, 10.52, 10.1]], "In": [[3.65, 0.87, 6.46], [1.9, 2.41, 0.43], [9.32, 5.13, 8.66], [2.5, 3.91, 5.8], [9.67, 8.19, 9.85], [2.48, 6.51, 8.71], [4.51, 5.98, 3.36], [10.53, 7.28, 2.96], [8.28, 1.92, 5.62], [4.8, 8.46, 6.57], [9.38, 4.59, 4.97], [6.4, 2.77, 8.57], [8.01, 5.77, 1.5], [5.57, 3.05, 1.32], [7.13, 7.95, 4.29], [8.73, 9.59, 1.88], [5.56, 8.03, 0.92]], "O": [[2.9, 4.73, 3.8], [0.28, 10.82, 6.78], [1.68, 7.99, 7.47], [3.57, 2.17, 4.88], [1.94, 5.49, 6.99], [2.93, 10.57, 8.12], [9.09, 10.22, 10.75], [3.15, 7.89, 3.23], [6.51, 3.85, 10.46], [7.75, 6.34, 5.56], [7.83, 0.62, 2.46], [8.46, 10.67, 5.64], [6.53, 6.93, 2.52], [9.98, 2.68, 6.6], [3.59, 3.6, 1.17], [1.05, 7.26, 4.69], [4.86, 4.23, 5.9], [6.46, 5.17, 7.88], [0.34, 1.63, 9.12], [9.31, 4.79, 0.13], [9.17, 5.74, 3.24], [0.79, 9.85, 4.25], [1.1, 0.44, 0.71], [5.17, 1.07, 2.12], [9.29, 2.62, 3.9], [2.12, 6.81, 10.77], [0.01, 6.38, 9.43], [9.27, 7.58, 1.06], [10.18, 0.3, 2.66], [2.62, 0.03, 2.83], [5.42, 10.44, 6.61], [7.17, 1.45, 10.33], [9.94, 5.72, 6.73], [7.08, 8.61, 6.43], [0.34, 9.56, 9.45], [7.97, 9.91, 8.56], [6.34, 1.58, 4.58], [5.29, 6.76, 5.23], [0.59, 4.37, 4.67], [5.55, 10.2, 9.55], [5.62, 4.15, 3.15], [9.66, 1.99, 0.58], [6.93, 9.54, 0.77], [0.92, 2.92, 2.22], [3.82, 9.17, 0.81], [10.06, 8.3, 6.44], [0.89, 5.75, 1.99], [6.45, 6.64, 10.5], [3.57, 1.17, 10.83], [4.09, 5.17, 9.48], [7.82, 3.22, 1.69], [9.1, 8.71, 3.78], [7.27, 1.34, 7.33], [4.55, 1.95, 8.18], [3.18, 9.39, 5.63], [4.59, 7.36, 8.29], [1.94, 2.23, 6.92], [8.55, 3.27, 8.96], [4.09, 6.45, 1.38], [6.01, 9.57, 3.56], [7.47, 3.9, 5.7], [0.9, 8.77, 1.86], [8.37, 7.05, 8.66], [1.6, 4.27, 10.41]]}}, "density": {"method": "The volume that VASP's r²SCAN+rVV10 gave after the learned potential's quench.", "known_error": "It was 4% from the measured density (root mean square) in 45 oxide glasses and dense films.", "g_per_cm3": 5.91}, "thermal_conductivity": {"method": "Calculated by the harmonic theory of Allen and Feldman, in r²SCAN+rVV10 without spin, by our plane-wave PAW DFT code. That relaxed the cell's atoms again at its volume, to 0.003 eV/Å, and found its force constants by perturbation theory, at 500 eV and Γ. They were interpolated to 4×4×4 wavevectors, with the long-ranged forces of the Born charges. A mode's diffusivity sums its couplings to the others by the heat flux, and we gave that sum's delta function a Gaussian's standard deviation of 1 meV, which is four spacings of the lower half of the modes. The modes have Bose–Einstein statistics, and the structure is frozen at every temperature. Anharmonicity, the long free paths of sound waves, any electrons' heat and a film's interfaces are left out.", "known_error": "It usually reads low, and it failed its check on films. For about 55 bulk oxide glasses at room temperature, it gave a median 0.8 of the measured value, and 0.65 to 1.1 for eight in ten. About a quarter of those were measured as diffusivities, which we multiplied by our own heat capacities. For 19 oxide and nitride films the median was 0.8 too, but that range was 0.5 to 1.6, and it predicted the changes between one laboratory's films no better than assuming none. In–Zn and In–Ga–Zn oxides read 0.45 to 0.75, and no oxide of Hf or Zr could be checked. Other temperatures are nearly unchecked, and the cold values can be much lower still, as Si₃N₄'s was at 100 K.", "at_300_k_w_per_m_k": 0.751, "along_x_y_and_z_at_300_k_w_per_m_k": [0.76, 0.731, 0.761], "by_temperature_w_per_m_k": {"100 K": 0.415, "150 K": 0.551, "200 K": 0.643, "250 K": 0.706, "300 K": 0.751, "400 K": 0.806, "500 K": 0.836, "600 K": 0.855}}, "dielectric_response": {"method": "Perturbation theory in r²SCAN+rVV10 by our DFT code, on a shifted 2×2×2 mesh, with the ions' part from the harmonic modes at Γ. One soft mode can dominate that part in a cell.", "known_error": "These weren't themselves checked against measurements. In 356 oxide cells both constants were a median 2% above those of a method in VASP, whose static constant erred by about 25% against measured oxides. That one was 1.6 to 1.8 times too high for five of nine films with much La or Zr, and only 0.4 to 0.6 of the four highest measured constants, those of Nb₂O₅, SrTa₂O₆, LaLuO₃ and a bismuth borate.", "electronic_dielectric_constant": 3.89, "static_dielectric_constant": 14.6, "mean_born_charges_e": {"Ga": 2.97, "Ge": 3.6, "In": 3.32, "O": -2.01}}, "run_times": ["r²SCAN+rVV10 relaxation, perturbation theory with a field and Allen–Feldman sums in our DFT code (103 atoms): 614 s on 16 vCPUs (AMD EPYC)."]}